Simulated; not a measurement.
{"formula": "Sr2YCu2CoO7", "space_group": "Ima2", "property": "Bader charges", "method": {"name": "r²SCAN+U (U = 2.3 eV on Co), with Bader's analysis of the density", "program": "our DFT code", "known_error": "In our tests on over 100 crystals, our DFT code's and VASP's mean charges of an element differed by 0.01 e in the median, and by about 0.3 e at most, in perchlorates, where our DFT code's match a calculation with all the electrons."}, "notes": ["A Bader charge is not an oxidation state: in a salt it's usually smaller, and in an alloy it also counts how the atoms share the space.", "Our own script averages the atoms' charges, and gives any maximum of the density on a bond between two like atoms of a non-metal or metalloid to those atoms.", "The remaining notes are on the crystal's structure and ground state.", "r²SCAN binds monovalent Cu in oxides too weakly against divalent Cu and the metal, by about 0.1 eV for each Cu atom in our test against measurement. So it makes Cu₂O unstable against CuO and Cu, though the real one is stable.", "r²SCAN+U can choose the wrong magnetic order, or give one to a crystal that really has none."], "caution": "The crystal's structure or ground state is in some doubt; see the notes after the results.", "values": {"mean_charges_e": {"Sr": 1.61, "Y": 2.23, "Cu": 1.09, "Co": 1.54, "O": -1.31}, "mean_basin_volumes_Å3": {"Sr": 16.3, "Y": 11.8, "Cu": 9.6, "Co": 10.7, "O": 13.3}}, "structure": {"cell": {"a": 22.829, "b": 5.439, "c": 5.384}, "sites": [["Sr", "8c", 0.1514, 0.0094, 0], ["Y", "4a", 0, 0, 0.0011], ["Cu", "8c", 0.0716, 0.5001, 0.0016], ["Co", "4b", 0.25, 0.5609, 0.9625], ["O", "4b", 0.25, 0.6146, 0.6078], ["O", "8c", 0.062, 0.2466, 0.2484], ["O", "8c", 0.0647, 0.7475, 0.2543], ["O", "8c", 0.1745, 0.0335, 0.516]], "relaxed_in": "r²SCAN+U (U = 2.3 eV on Co)", "starting_structure": "a calculated one from the Materials Project"}, "ground_state": {"method": "r²SCAN+U", "program": "our DFT code", "energy_above_hull_meV_per_atom": 9, "magnetic_order": "antiferromagnetic"}, "notes_on_the_results": {"notes": ["The remaining notes are on the crystal's structure and ground state.", "The crystal has moments on Cu, which has no U, and in our tests on such compounds the gap in r²SCAN+U was typically a third of HSE06's."]}, "run_times": {"this_property": ["Our DFT code, r²SCAN+U single point with Bader charges (26 atoms, 147 k-points, spin-polarised): 2.1 min on 16 vCPUs (AMD EPYC)."]}}